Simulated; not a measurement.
{"formula": "Ta1.25Ru0.75O5", "space_group": "C2/c", "property": "random alloy", "of": {"alloy": "(Ta1-xRux)2O5", "x": 0.375}, "method": {"name": "r²SCAN on a special quasirandom cell of 56 atoms, at 0 K and without the entropy of mixing; the gap is HSE06's without spin–orbit coupling, from that cell's highest filled level to its lowest empty one", "program": "The DFT code, and icet 4.0 for the arrangement", "known_error": "In our one test on a magnet of a 4d or 5d metal HSE06's gap was about 2 eV wider than the measured one, and in 44 magnetic insulators of 3d metals it missed by 0.7 eV on average."}, "notes": ["The gap is that of one small arrangement, whose outermost levels may lie on a few atoms, so it can differ in a larger cell.", "Without a U, r²SCAN's gap in a compound with moments on an open d shell can be several times too narrow, or missing.", "HSE06 can hold up the moments of an open d shell, and open a false gap in a compound that is really a metal, or make a real gap far too wide.", "r²SCAN can choose the wrong magnetic order for an end member, or give one to a crystal that really has none.", "Spin–orbit coupling is left out, though it is strong on Ru, and can change or remove the moments, and with them the order and any gap.", "The distances are means over each shared site's 6 nearest atoms.", "The formation energy is relative to bcc Ta, hcp Ru and O₂ molecules."], "structure": {"cell": {"a": 12.667, "b": 4.816, "c": 5.441, "beta": 103.44}, "sites": [[{"Ta": 0.625, "Ru": 0.375}, "8f", 0.1407, 0.249, 0.2747], ["O", "4e", 0, 0.1017, 0.25], ["O", "8f", 0.1085, 0.4402, 0.9732], ["O", "8f", 0.2041, 0.0741, 0.6291]], "relaxed_in": "r²SCAN", "starting_structure": "one between the relaxed Ta2O5 and Ru2O5, both begun in the structure of Ta2O5, which is a calculated one from the Open Quantum Materials Database"}, "values": {"band_gap_eV": 1.95, "mixing_energy_meV_per_atom": 38.3, "interaction_parameter_eV_per_shared_site": 0.572, "formation_energy_eV_per_atom": -2.28, "net_spin_moment_μB_per_atom": 0.0, "mean_sizes_of_spin_moments_in_atomic_spheres_μB": {"Ru": 1.22, "O": 0.07}, "density_g_per_cm3": 7.86, "volume_Å3_per_atom": 11.53, "volume_above_vegards_law_percent": 0.8, "mean_nearest_neighbour_distances_Å": {"Ta–O": 1.99, "Ru–O": 1.95}}, "ground_state": {"method": "r²SCAN", "program": "dft", "energy_above_hull_meV_per_atom": 38}, "notes_on_the_results": {"notes": ["The cell's spins were started in the antiferromagnetic order that was found for Ru2O5. No other start was tried, so a lower state may exist, and a real alloy's spins may be disordered. The mixing energy is taken from each end member's own lowest state, which for Ta2O5 has no moments.", "The search for the arrangement kept half of the Ru atoms on the sites of each direction of spin, as a random alloy has them on average. The cell is partly ordered, since its pairs' correlations miss a random alloy's by up to 0.56, so its mixing energy may differ from a random alloy's.", "The structure is the supercell's average, in Ta2O5's symmetry, and the atoms lie up to 0.11 Å from its sites. A learned potential took the relaxation's first steps, and DFT finished it."]}, "run_times": {"this_property": ["r²SCAN single point, 3 runs (14 atoms): from 3 s (48 k-points) to 30 s (240 k-points) on 4 vCPUs (Intel Xeon), summing to 59 s.", "r²SCAN single point (56 atoms, 175 k-points, spin-polarised): 16 min on 16 vCPUs (Intel Xeon).", "r²SCAN relaxation, 2 runs (6 steps): 5 s (14 atoms, 60 k-points) and 11 min (56 atoms, 64 k-points, spin-polarised) on 16 vCPUs (Intel Xeon).", "r²SCAN single point with band energies, 5 runs: from 5 s (14 atoms, 60 k-points, bands at 39 k-points) to 21 min (56 atoms, 175 k-points, bands at 15 k-points, spin-polarised) on 16 vCPUs (Intel Xeon), summing to 46 min.", "r²SCAN single point with band energies (14 atoms, 60 k-points, bands at 17 k-points): 3 s on one H100 GPU.", "r²SCAN+SOC single point with band energies (14 atoms, 48 k-points, bands at 12 k-points): 3 s on one H100 GPU.", "The learned potential PET-MAD, first guess at the structure, which DFT may not use (14 atoms): 11 s on 4 vCPUs (AMD EPYC).", "r²SCAN single point, 6 runs (14 atoms): from 12 s (75 k-points, spin-polarised) to 35 s (120 k-points, spin-polarised, light settings) on 4 vCPUs, summing to 2.2 min.", "r²SCAN single point, 9 runs: from 4 s (14 atoms, 120 k-points, spin-polarised, light settings) to 2.0 min (28 atoms, 336 k-points, spin-polarised) on 16 vCPUs, summing to 4.6 min.", "r²SCAN relaxation, 4 runs: from 13 s (14 atoms, 288 k-points, 6 steps) to 2.7 min (28 atoms, 140 k-points, spin-polarised, 7 steps) on 16 vCPUs, summing to 4.2 min.", "r²SCAN single point with band energies, 2 runs (14 atoms, 672 k-points, spin-polarised): 41 s (bands at 98 k-points) and 59 s (bands at 775 k-points) on 16 vCPUs (Intel Xeon).", "The learned potential PET-OMat, relaxations of the shaken end members, with the choice of their supercell (56 atoms): 21 s on 4 vCPUs (AMD EPYC).", "icet and the learned potential PET-OMat, search for a special quasirandom structure, and its relaxation to start DFT from, 2 runs (56 atoms): 31 to 32 s each on 4 vCPUs (AMD EPYC).", "HSE06 single point with band energies (56 atoms, 12 k-points, bands at 3 k-points, spin-polarised): 6.5 min on 32 vCPUs (Intel Xeon).", "Together these used 26 vCPU-hours and 5 s of an H100.", "Of these, the runs added for a random alloy's supercell (methods run: r²SCAN, a learned potential, HSE06) used 26 vCPU-hours and 3 s of an H100.", "A calculation may also rest on runs that weren't added for it.", "Its runs, timed or not, include those on its pure end members."]}}